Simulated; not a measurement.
{"formula": "MgIn5", "space_group": "C2/m", "property": "electric field gradients and quadrupole couplings", "method": {"name": "r²SCAN", "program": "dft", "known_error": "In our tests on 74 crystals, 83 quadrupole couplings of various elements lay typically 10% from the measured ones, and within 25% four times in five, though small ones can be far off."}, "notes": ["The gradients are for atoms at rest. Vzz is the tensor's principal value of largest size. A coupling is the size of eQVzz/h, for the isotope's tabulated quadrupole moment Q (Stone, IAEA, INDC(NDS)-0833, 2021). A site's number counts its element's sites in the structure's order.", "Spin–orbit coupling is left out, which can move the gradients at and beside In. In our tests it moved some heavy elements' by next to nothing, and Bi's in Bi₂Se₃ by over half."], "caution": "Some of these results are doubtful; see the notes after them.", "structure": {"cell": {"a": 10.703, "b": 3.327, "c": 9.248, "beta": 113.79}, "sites": [["Mg", "2a", 0, 0, 0], ["In", "2c", 0, 0, 0.5], ["In", "4i", 0.3301, 0, 0.6753], ["In", "4i", 0.3388, 0, 0.1592]], "relaxed_in": "r²SCAN", "starting_structure": "a calculated one from the Alexandria database"}, "values": {"sites": {"Mg": {"Vzz_1e21_V_per_m2": 0.39, "asymmetry": 0.2, "isotope": "25Mg", "quadrupole_coupling_size_MHz": 1.9, "highest_NQR_line_MHz": 0.565}, "In1": {"Vzz_1e21_V_per_m2": -1.49, "asymmetry": 0.89, "Vzz_axis": "towards a neighbouring In", "isotope": "115In", "quadrupole_coupling_size_MHz": 27.8, "highest_NQR_line_MHz": 4.31}, "In2": {"Vzz_1e21_V_per_m2": -1.68, "asymmetry": 0.16, "Vzz_axis": "at 30° to its shortest bond (to In)", "isotope": "115In", "quadrupole_coupling_size_MHz": 31.3, "highest_NQR_line_MHz": 5.21}, "In3": {"Vzz_1e21_V_per_m2": -4.58, "asymmetry": 0.32, "Vzz_axis": "at 33° to its shortest bond (to Mg)", "isotope": "115In", "quadrupole_coupling_size_MHz": 85.5, "highest_NQR_line_MHz": 14.1}}}, "ground_state": {"method": "r²SCAN", "program": "dft", "energy_above_hull_meV_per_atom": 21, "magnetic_order": "none"}, "notes_on_the_results": {"notes": ["At In1, a coarser mesh of k-points changes the gradient by 16%.", "At In2, a coarser mesh of k-points changes the gradient by 5%.", "By Löwdin's projections, In1's p orbital along the axis of Vzz holds 0.58 electrons, and the two across it 0.56 each on average; In2's p orbital along the axis of Vzz holds 0.69 electrons, and the two across it 0.60 each on average; In3's p orbital along the axis of Vzz holds 0.81 electrons, and the two across it 0.63 each on average. These counts move charge from anions to cations, so they compare only between sites with like neighbours, and to about 0.03 electron. In our tests an imbalance of under 0.2 electron followed the gradient poorly.", "At Mg, a coarser mesh of k-points may change the gradient by up to a quarter, or by 0.04 × 10²¹ V/m² where it is small.", "Where the asymmetry is near 1, Vzz's sign and axis say little.", "The remaining notes are on the crystal's structure and ground state.", "The crystal's relaxation began in space group Cm with 6 atoms in the primitive cell, and ended within 0.03 Å of the higher symmetry of space group C2/m."]}, "run_times": {"this_property": ["r²SCAN single point with electric field gradients, 2 runs (6 atoms): 34 s (1,458 k-points) and 61 s (2,904 k-points) on 16 vCPUs (Intel Xeon).", "r²SCAN single point (6 atoms, 600 k-points): 57 s on 4 vCPUs (Intel Xeon).", "Together these used 29 vCPU-minutes."]}}